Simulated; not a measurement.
{"molecule": "OsCl4", "what": "The cross section and rate for the ionisation of osmium tetrachloride by electrons, with its polarisability, in the gas", "formula": "Cl4Os", "about": "Each species is calculated as one molecule in vacuum, in its lowest form found. Molecules are chosen to fill series, and some have never been made.", "series": ["The ions of MCl4, in the gas", "The ions of OsX4, in the gas", "The ions of OsClₙ, in the gas"], "method": {"structure": "The lowest form found of the neutral, a quintet, from starts that the learned potential OrbMol-v2 proposed. It was relaxed in ωB97X-D3(BJ), in PySCF.", "cross_section": "The binary-encounter-Bethe (BEB) model of Kim and Rudd (Phys. Rev. A 50, 3954), a formula with no fitted constant, on the binding and kinetic energies of Hartree–Fock orbitals from PySCF 2.15.1. Those are in def2-TZVP. The level with the largest share (81%) of the orbital that ωB97X-D3(BJ)'s ion lacks is moved to ωB97M-V's vertical ionisation energy, as is any that lies above that, and the others keep Hartree–Fock's energies, which are often too deep. The rates depend strongly on those levels, so they're rougher than the peak. It's the total over all the ions that a collision gives, but leaves out excitation followed by autoionisation. Orbitals of like energies are listed together. Atoms beyond Ne have that basis uncontracted, and SBKJC core potentials, after Huo and Kim (Chem. Phys. Lett. 319, 576). Ionisation from those cores is left out.", "on_G₀W₀'s_levels": "The same sum, on ωB97X-D3(BJ)'s orbitals in that basis, with their binding energies from PySCF's G₀W₀ (density-fitted, by analytic continuation), and with no level moved. Each estimates a band of the photoelectron spectrum, without spin–orbit coupling, though beyond about 20 eV a real band often breaks up into satellites. Levels that DFT puts deeper than 40 eV only keep DFT's energies, and are marked so. A level's make-up is Löwdin's, in the free atoms' orbitals. Each spin has levels of its own, which only roughly stand for the ion's multiplets.", "dipole_and_polarisability": "ωB97M-V without its VV10 term, in PySCF, with all electrons in x2c-TZVPPall and diffuse functions. The polarisability is the electronic part alone, from the dipole in small static fields."}, "checks_against_measurements": ["On 1 measured peak cross section of a transition metal's compound, BEB on Hartree–Fock's levels is off by 0.30 Å² (2.0%), but that is too few to judge. BEB on G₀W₀'s levels is off by 9.7%.", "The rates, and the cross sections away from the peak, aren't checked.", "On 23 measured first photoelectron bands of transition metals' compounds (mostly closed shells), G₀W₀ is off by a mean of 0.25 eV (2.6%) and at most 0.7 eV, which passes the limit of 5% that was set beforehand. Their deeper levels aren't checked.", "On 16 measured polarisabilities (of hydrides, halides, three metallocenes and OsO4), ωB97M-V is off by a mean of 0.31 Å³ (3.6%), which passes the limit of 6% that was set beforehand, as do its trends. It had no case like this one, so this counts as unchecked."], "doubts": ["Some of these results are doubtful; see the notes after them."], "vertical_ionisation_energy_eV": {"ωB97M-V": 10.06, "PBE0-D3(BJ)": 9.79, "r²SCAN-D4": 9.46, "B2GP-PLYP-D3(BJ)": 9.67, "CCSD(T)": 9.82}, "Hartree–Fock_orbitals_[binding_eV,kinetic_eV,electrons]": [[12.1, 25.5, 1], [12.1, 35.9, 2, "moved to the ionisation energy"], [12.6, 24.6, 2], [12.7, 36.5, 1], [12.9, 29.4, 1], [13.0, 25.1, 4], [13.6, 21.4, 1], [14.1, 22.3, 2], [14.5, 22.8, 3], [14.7, 27.2, 2], [15.2, 22.0, 1], [16.4, 29.4, 2], [16.5, 23.8, 1], [17.7, 35.0, 1], [18.7, 48.1, 3], [19.3, 47.4, 1], [29.9, 16.1, 5], [30.4, 16.6, 1], [30.8, 14.4, 2], [63.8, 57.5, 3], [71.0, 56.5, 3], [110.1, 43.4, 1], [115.3, 42.4, 1]], "BEB_cross_section_Å²": {"12 eV": 0.24, "15 eV": 1.59, "20 eV": 5.38, "30 eV": 10.7, "50 eV": 15.1, "70 eV": 16.0, "100 eV": 15.5, "200 eV": 12.3, "500 eV": 7.18, "1000 eV": 4.34}, "its_peak": {"eV": 74, "Å²": 16.0}, "BEB_rate_coefficient_for_Maxwellian_electrons_m³_per_s": {"kT = 2 eV": {"value": 2.4e-16, "with_the_methods'_highest_and_lowest_ionisation_energies": [2.4e-16, 2.9e-16]}, "kT = 3 eV": {"value": 2.4e-15, "with_the_methods'_highest_and_lowest_ionisation_energies": [2.4e-15, 2.7e-15]}, "kT = 5 eV": {"value": 1.8e-14, "with_the_methods'_highest_and_lowest_ionisation_energies": [1.8e-14, 1.9e-14]}, "kT = 10 eV": {"value": 1e-13, "with_the_methods'_highest_and_lowest_ionisation_energies": [1e-13, 1.1e-13]}}, "on_G₀W₀'s_levels": {"G₀W₀_levels_[binding_eV,kinetic_eV,electrons,make-up]": [[10.3, 42.6, 2, "65% Cl 3p, 34% Os 5d"], [10.6, 43.6, 1, "64% Cl 3p, 35% Os 5d"], [11.2, 25.8, 1, "100% Cl 3p"], [11.4, 36.2, 1, "70% Cl 3p, 25% Os 5d"], [11.6, 25.0, 2, "99% Cl 3p"], [11.8, 26.0, 1, "100% Cl 3p"], [12.1, 25.2, 3, "94% Cl 3p"], [12.4, 21.6, 1, "97% Cl 3p"], [13.0, 22.6, 3, "95% Cl 3p"], [13.4, 23.5, 2, "97% Cl 3p"], [13.5, 29.7, 2, "72% Cl 3p, 25% Os 5d"], [13.7, 35.3, 1, "45% Os 5d, 43% Cl 3p"], [14.0, 24.7, 1, "69% Cl 3p, 30% Os 5d"], [14.9, 32.5, 1, "59% Cl 3p, 34% Os 5d"], [14.9, 40.4, 2, "62% Os 5d, 35% Cl 3p"], [15.0, 24.5, 1, "74% Cl 3p"], [15.4, 37.3, 1, "64% Os 5d, 36% Cl 3p"], [15.6, 34.6, 1, "53% Cl 3p, 39% Os 5d"], [15.7, 30.1, 1, "61% Cl 3p, 24% Os 5d"], [25.3, 16.3, 6, "94% Cl 3s"], [25.9, 14.5, 2, "80% Cl 3s"], [58.4, 57.2, 3, "99% Os 5p", "DFT's"], [61.1, 56.8, 3, "99% Os 5p", "DFT's"], [99.4, 43.8, 1, "99% Os 5s", "DFT's"], [101.5, 43.5, 1, "99% Os 5s", "DFT's"]], "BEB_cross_section_Å²": {"12 eV": 0.368, "15 eV": 2.67, "20 eV": 7.43, "30 eV": 13.5, "50 eV": 18.2, "70 eV": 19.0, "100 eV": 18.2, "200 eV": 14.2, "500 eV": 8.19, "1000 eV": 4.93}, "its_peak": {"eV": 70, "Å²": 19.0}, "BEB_rate_coefficient_for_Maxwellian_electrons_m³_per_s": {"kT = 2 eV": 3.7e-16, "kT = 3 eV": 3.5e-15, "kT = 5 eV": 2.5e-14, "kT = 10 eV": 1.3e-13}, "agreement": "Its first level, at 10.28 eV, is within 1% of ωB97M-V's vertical ionisation energy without its spin–orbit shift. Its peak is 19% above that on Hartree–Fock's levels, and its rate at kT = 3 eV is 47% above theirs."}, "in_ωB97M-V": {"dipole_moment_D": 0.0, "mean_polarisability_Å³": 15.5}, "atoms_in_ωB97X-D3(BJ)_Å": "Os 0.000 0.000 0.000; Cl -1.170 1.438 -1.251; Cl -0.642 0.879 1.953; Cl 2.027 -0.607 0.722; Cl -0.216 -1.710 -1.425", "notes_on_the_results": {"doubts": ["The methods disagree on the spin of OsCl4: the singlet is lower in B2GP-PLYP-D3(BJ), by up to 0.04 eV. The relaxed OsCl4 is taken as the quintet in every method."]}, "run_times": ["ωB97X-D3(BJ) relaxations of a neutral species, with its vibrations, and its single points in four functionals and with spin–orbit coupling, and its ions at that structure, its Hartree–Fock orbitals and its dipole in small fields, in PySCF (5 atoms): 1,767 s on 8 vCPUs (AMD EPYC).", "ωB97X-D3(BJ) single points of a neutral and its cation, with the neutral's Hartree–Fock orbitals and G0W0 levels, in PySCF (5 atoms): 162 s on 4 vCPUs (AMD EPYC)."]}